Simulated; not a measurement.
{"formula": "Mo0.375W0.625O3", "space_group": "P2_1/c", "property": "random alloy", "of": {"alloy": "Mo1-xWxO3", "x": 0.625}, "method": {"name": "r²SCAN on a special quasirandom cell of 128 atoms, at 0 K and without the entropy of mixing; the gap is HSE06's without spin–orbit coupling, self-consistent on one k-point, plus what a dense mesh adds in the end members, and with degenerate band edges averaged", "program": "The DFT code, and icet 4.0 for the arrangement", "known_error": "In our tests on 25 oxides of early transition metals to which it gave 2 to 4 eV, HSE06 missed the measured gap, mostly an edge of absorption, by 0.4 eV on average, and was usually too wide; in 15 alloys, mostly of tetrahedral semiconductors, its bowing was 0.2 eV off on average."}, "notes": ["Mo is spread evenly over 2 kinds of site, though real atoms may prefer one.", "The formation energy is relative to bcc W, bcc Mo and O₂ molecules.", "Our list of phases has no other structure of this formula, so none was compared."], "values": {"band_gap_eV": 2.83, "band_gap_with_spin_orbit_eV": 2.77, "gap_type": "direct", "valence_top_at": "Γ", "conduction_bottom_at": "Γ", "bowing_at_this_x_eV": 0.26, "end_members_gaps_in_this_structure_eV": {"MoO3": 2.83, "WO3": 2.93}, "mixing_energy_meV_per_atom": 2.8, "interaction_parameter_eV_per_shared_site": 0.048, "formation_energy_eV_per_atom": -2.219, "density_g_per_cm3": 6.18, "volume_Å3_per_atom": 13.36, "volume_above_vegards_law_percent": -0.3}, "structure": {"cell": {"a": 7.317, "b": 7.545, "c": 10.576, "beta": 132.91}, "sites": [[{"Mo": 0.375, "W": 0.625}, "4e", 0.0404, 0.0324, 0.2834], [{"Mo": 0.375, "W": 0.625}, "4e", 0.4697, 0.5262, 0.7133], ["O", "4e", 0.0221, 0.2407, 0.7322], ["O", "4e", 0.2101, 0.0146, 0.9959], ["O", "4e", 0.2194, 0.0409, 0.5051], ["O", "4e", 0.2822, 0.5344, 0.283], ["O", "4e", 0.2853, 0.5342, 0.7854], ["O", "4e", 0.4974, 0.7406, 0.2153]], "relaxed_in": "r²SCAN", "starting_structure": "one between the relaxed MoO3 and WO3, both begun in the structure of MoO3, which is a calculated one from the Materials Project"}, "ground_state": {"method": "r²SCAN", "program": "dft", "energy_above_hull_meV_per_atom": 3}, "notes_on_the_results": {"notes": ["The gap with spin–orbit coupling is HSE06's, less the 0.06 eV that the coupling takes from r²SCAN's gap in this cell.", "The structure is the supercell's average, in MoO3's symmetry, and the atoms lie up to 0.07 Å from its sites. A learned potential took the relaxation's first steps, and DFT finished it.", "The MoO₃ on the hull lies 28 meV per atom below a measured form, which is in space group Pnma (COD 9014987)."]}, "run_times": {"this_property": ["The learned potential PET-MAD, first guess at the structure, which DFT may not use, 2 runs (32 atoms): 16 to 29 s each on 4 vCPUs.", "r²SCAN single point, 5 runs (32 atoms): from 6 s (24 k-points, spin-polarised) to 13 s (3×3×3 k-mesh, spin-polarised) on 16 vCPUs (AMD EPYC), summing to 46 s.", "r²SCAN single point, 3 runs (32 atoms): from 21 s (32 k-points) to 59 s (96 k-points) on 4 vCPUs, summing to 1.7 min.", "r²SCAN relaxation (32 atoms, 3×3×3 k-mesh, 11 steps): 51 s on 4 vCPUs (Intel Xeon Platinum 8488C).", "r²SCAN relaxation, 4 runs: from 6 s (32 atoms, 3×3×3 k-mesh, 3 steps) to 2.4 min (128 atoms, 2×2×2 k-mesh, 10 steps) on 16 vCPUs (AMD EPYC), summing to 2.9 min.", "r²SCAN single point with band energies, 4 runs: from 8 s (32 atoms, 3×3×3 k-mesh, bands at 5 k-points) to 17 s (128 atoms, 1 k-point, bands at 1 k-point) on 16 vCPUs (AMD EPYC), summing to 51 s.", "r²SCAN single point with band energies, 3 runs (32 atoms): from 10 s (4 k-points, bands at 1 k-point) to 16 s (24 k-points, bands at 5 k-points) on 4 vCPUs (AMD EPYC), summing to 38 s.", "The learned potential PET-MAD, relaxations of the shaken end members, with the choice of their supercell (128 atoms): 72 s on 4 vCPUs (AMD EPYC).", "HSE06 single point with band energies, 4 runs (32 atoms, bands at 1 k-point): from 33 s (3×3×3 k-mesh) to 1.8 min (4 k-points) on 16 vCPUs, summing to 3.9 min.", "icet and the learned potential PET-MAD, search for a special quasirandom structure, and its relaxation to start DFT from (128 atoms): 1.9 min on 4 vCPUs (AMD EPYC).", "r²SCAN+SOC single point with band energies, 3 runs (bands at 1 k-point): from 9 s (32 atoms, 4 k-points) to 94 s (128 atoms, 1 k-point) on 16 vCPUs (AMD EPYC), summing to 1.9 min.", "HSE06 single point with unfolded bands (128 atoms, 1 k-point, bands at 1 k-point): 17 min on 16 vCPUs (AMD EPYC).", "Together these used 7.7 vCPU-hours.", "Its runs, timed or not, include those on its pure end members."]}}